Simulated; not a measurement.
{"formula": "LiScVO4", "space_group": "Imma", "property": "effective masses", "method": {"name": "r²SCAN+U without spin–orbit coupling or phonons, as the bare bands' conductivity masses, averaged over each edge's carriers at 300 K", "program": "The DFT code and BoltzTraP2 26.3.1"}, "notes": ["A carrier's mass is the harmonic mean over directions.", "The distance to the next band is the least at one k-point, among the states within 0.1 eV of the edge.", "The masses are averaged over magnetic domains.", "The moments are held in their order, which a real crystal may have lost at 300 K. Another order, even of nearly the same energy, can halve or double a heavy mass.", "Values are capped at 50 mₑ. A heavier mass is only rough, and the interpolation's noise can make it far too light.", "These masses can depend strongly on the U, and with the same U two codes differed by a quarter in one of our tests. Real carriers in such a crystal may hop as small polarons, which are left out.", "The remaining notes are on the crystal's structure and ground state.", "r²SCAN+U can choose the wrong magnetic order, or give one to a crystal that really has none.", "A U can give moments to a compound with one d electron that really has none, as it does the metal SrVO₃, and VO₂, whose ions really pair."], "caution": "Some of these results are doubtful; see the notes after them.", "structure": {"cell": {"a": 5.889, "b": 6.236, "c": 8.396}, "sites": [["Li", "4e", 0, 0.25, 0.6194], ["Sc", "4a", 0, 0, 0], ["V", "4c", 0.25, 0.25, 0.25], ["O", "8h", 0, 0.0349, 0.2456], ["O", "8i", 0.2356, 0.25, 0.0264]], "relaxed_in": "r²SCAN+U (U = 1 eV on V)", "starting_structure": "a calculated one from the Materials Project"}, "values": {"electron_mass_mₑ": 1.7, "electron_masses_by_direction_mₑ": {"along a": 1.3, "along c": 1.6, "along b": 2.5}, "electron_density_of_states_mass_mₑ": 1.6, "effective_density_of_conduction_states_at_300_K_per_cm3": 5e+19, "distance_to_the_next_conduction_band_of_its_spin_eV": 0.08, "hole_mass_mₑ": 4.6, "hole_masses_by_direction_mₑ": {"along a": 1.6, "along c": "over 50", "along b": "over 50"}, "hole_density_of_states_mass_mₑ": 12, "effective_density_of_valence_states_at_300_K_per_cm3": 1.1e+21, "distance_to_the_next_valence_band_of_its_spin_eV": 0.0}, "ground_state": {"method": "r²SCAN+U", "program": "dft", "energy_above_hull_meV_per_atom": 68, "magnetic_order": "antiferromagnetic"}, "notes_on_the_results": {"notes": ["Holes: 1.62 mₑ along a, 62 along c and 72 along b, with a harmonic mean of 4.63. Their density-of-states mass, with all bands and valleys, is 12.1 mₑ. At the edge's own wavevector, the next band of its spin lies 0.05 eV lower. Among the states within 0.1 eV of the edge, that vertical distance falls to zero.", "The gap of these bands, 1.09 eV, is well under HSE06's, 2.62, but HSE06 can overstate the gaps of such compounds, so either may be the nearer.", "The magnetic cell is twice as large as the crystal's primitive cell. That folds the bands, so the next band can be the same one, brought from another wavevector."], "on_the_method": {"known_error": "We have no test on magnets or on bands as narrow as its holes', whose masses depend strongly on the functional and the U, and whose real carriers often hop as small polarons."}}, "run_times": {"this_property": ["r²SCAN+U single point with band energies, 6 runs (28 atoms, 180 k-points, spin-polarised): from 29 s (bands at 1 k-point) to 2.1 min (bands at 298 k-points) on 16 vCPUs (Intel Xeon), summing to 6.9 min.", "BoltzTraP2, band interpolation and Boltzmann transport (28 atoms, 12 bands, 366 irreducible k-points): 6 s on 4 vCPUs (AMD EPYC).", "Together these used 1.9 vCPU-hours."]}}